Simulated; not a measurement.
{"formula": "EuSnF7", "space_group": "P2_1/c", "property": "band gap", "method": {"name": "HSE06, without phonons or spin–orbit coupling", "program": "dft", "known_error": "We have no test on trivalent europium, whose empty 4f level may set the gap, and in our tests on three chalcogenides of divalent europium, whose gaps start from 4f levels, HSE06 was 1 to 1.5 eV narrower than the measured gap."}, "notes": ["Spin–orbit coupling, which is left out, splits a partly filled f shell, and may change this gap markedly.", "The remaining notes are on the crystal's structure and ground state.", "r²SCAN puts Eu's filled 4f levels too high, which narrows the gap of a compound of divalent Eu or closes it, and its volume can be 5% too small. It also binds trivalent Eu too weakly, by about 0.6 eV for each Eu atom beyond its usual error, in our test against measurement.", "r²SCAN can choose the wrong magnetic order, or give one to a crystal that really has none."], "caution": "The crystal's structure or ground state is in some doubt; see the notes after the results.", "values": {"band_gap_eV": 5.1, "gap_type": "direct", "valence_top_at": "Γ", "conduction_bottom_at": "Γ", "least_direct_gap_eV": 5.1, "band_gap_with_spin_orbit_eV": null}, "structure": {"cell": {"a": 9.043, "b": 5.621, "c": 12.167, "beta": 118.07}, "sites": [["Eu", "4e", 0.1876, 0.2417, 0.2656], ["Sn", "4e", 0.2724, 0.7424, 0.0434], ["F", "4e", 0.0265, 0.737, 0.9472], ["F", "4e", 0.0366, 0.5931, 0.7353], ["F", "4e", 0.259, 0.5485, 0.1738], ["F", "4e", 0.269, 0.0239, 0.1384], ["F", "4e", 0.2825, 0.0523, 0.4582], ["F", "4e", 0.2876, 0.5527, 0.4179], ["F", "4e", 0.4819, 0.2302, 0.3606]], "relaxed_in": "r²SCAN", "starting_structure": "a calculated one from the Materials Project"}, "ground_state": {"method": "r²SCAN", "program": "dft", "energy_above_hull_meV_per_atom": 0, "band_gap_eV": 0.91, "band_gap_with_spin_orbit_eV": 0.78, "magnetic_order": "ferromagnetic", "kind_of_order_is_decided_in_this_method": false}, "notes_on_the_results": {"notes": ["Both edges belong to the majority spin.", "HSE06 with spin–orbit coupling isn't set up here for magnets. The change that the coupling makes in r²SCAN would leave a gap of 4.97 eV, but what it does to this partly filled shell there needn't hold in HSE06.", "The remaining notes are on the crystal's structure and ground state.", "Its Eu has a moment of about 6 μB, which marks it as trivalent, or nearly so. The real trivalent ion has no moment in its ground state, since its orbital moment, which is left out here, cancels its spin. r²SCAN also puts its one empty majority-spin 4f level at or just above the Fermi level, which closes any real gap or makes it far too narrow.", "The magnetic order is undecided, since the lowest states are too close to rank with confidence.", "The ground state's band edges weren't searched for again with spin–orbit coupling, so its gap with that may be too wide."]}, "run_times": {"this_property": ["HSE06 single point with band energies (36 atoms, 18 k-points, bands at 6 k-points, spin-polarised): 91 s on 32 vCPUs (AMD EPYC)."]}}